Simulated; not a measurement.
{"formula": "Sr8SbAs5", "space_group": "I-4", "property": "electric field gradients and quadrupole couplings", "method": {"name": "r²SCAN+rVV10", "program": "dft", "known_error": "In our tests on 74 crystals, 83 quadrupole couplings of various elements lay typically 10% from the measured ones, and within 25% four times in five, though small ones can be far off."}, "notes": ["The gradients are for atoms at rest. Vzz is the tensor's principal value of largest size. A coupling is the size of eQVzz/h, for the isotope's tabulated quadrupole moment Q (Stone, IAEA, INDC(NDS)-0833, 2021). A site's number counts its element's sites in the structure's order.", "Spin–orbit coupling is left out, which can move the gradients at and beside Sb. In our tests it moved some heavy elements' by next to nothing, and Bi's in Bi₂Se₃ by over half."], "caution": "Some of these results are doubtful; see the notes after them.", "values": {"sites": {"Sr1": {"Vzz_1e21_V_per_m2": -2.11, "asymmetry": 0.08, "isotope": "87Sr", "quadrupole_coupling_size_MHz": 15.5, "highest_NQR_line_MHz": 2.59}, "Sr2": {"Vzz_1e21_V_per_m2": -2.79, "asymmetry": 0.75, "isotope": "87Sr", "quadrupole_coupling_size_MHz": 20.6, "highest_NQR_line_MHz": 3.27}, "Sb": {"Vzz_1e21_V_per_m2": 4.0, "asymmetry": 0.0, "isotope": "121Sb", "quadrupole_coupling_size_MHz": 52.5, "highest_NQR_line_MHz": 15.7}, "As1": {"Vzz_1e21_V_per_m2": 4.44, "asymmetry": 0.0, "Vzz_axis": "along c", "isotope": "75As", "quadrupole_coupling_size_MHz": 33.4, "highest_NQR_line_MHz": 16.7}, "As2": {"Vzz_1e21_V_per_m2": 5.54, "asymmetry": 0.47, "Vzz_axis": "towards a neighbouring Sr", "isotope": "75As", "quadrupole_coupling_size_MHz": 41.7, "highest_NQR_line_MHz": 21.6}}}, "structure": {"cell": {"a": 9.528, "c": 9.458}, "sites": [["Sr", "8g", 0.0695, 0.1845, 0.3097], ["Sr", "8g", 0.0736, 0.3298, 0.9438], ["Sb", "2a", 0, 0, 0], ["As", "2c", 0, 0.5, 0.25], ["As", "8g", 0.1274, 0.2512, 0.627]], "relaxed_in": "r²SCAN+rVV10", "starting_structure": "a calculated one from the Alexandria database"}, "ground_state": {"method": "r²SCAN+rVV10", "program": "dft", "energy_above_hull_meV_per_atom": 50, "magnetic_order": "none"}, "notes_on_the_results": {"notes": ["By Löwdin's projections, As1's p orbital along the axis of Vzz holds 1.30 electrons, and the two across it 1.34 each on average; As2's p orbital along the axis of Vzz holds 1.28 electrons, and the two across it 1.34 each on average. These counts move charge from anions to cations, so they compare only between sites with like neighbours, and to about 0.03 electron. In our tests an imbalance of under 0.2 electron followed the gradient poorly.", "At Sr1, Sr2 and Sb, a coarser mesh of k-points may change the gradient by up to a quarter, or by 0.04 × 10²¹ V/m² where it is small.", "The remaining notes are on the crystal's structure and ground state.", "The ground state's Fermi level lies about 0.5 eV below a gap of about 1.8 eV, with 2 holes between them for every 14 atoms."]}, "run_times": {"this_property": ["r²SCAN+rVV10 single point with electric field gradients, 2 runs (14 atoms): 13 s (6×6×6 k-mesh) and 25 s (500 k-points) on 16 vCPUs (AMD EPYC).", "r²SCAN+rVV10 single point (14 atoms, 6×6×6 k-mesh): 24 s on 16 vCPUs (AMD EPYC).", "Together these used 17 vCPU-minutes."]}}